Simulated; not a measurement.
{"formula": "Ni3Ir", "space_group": "I4/mmm", "property": "Bader charges", "method": {"name": "r²SCAN, with Bader's analysis of the density", "program": "our DFT code", "known_error": "In our tests on over 100 crystals, our DFT code's and VASP's mean charges of an element differed by 0.01 e in the median, and by about 0.3 e at most, in perchlorates, where our DFT code's match a calculation with all the electrons."}, "notes": ["A Bader charge is not an oxidation state: in a salt it's usually smaller, and in an alloy it also counts how the atoms share the space.", "Our own script averages the atoms' charges, and gives any maximum of the density on a bond between two like atoms of a non-metal or metalloid to those atoms.", "Electrons between the atoms, as in an electride, count as an atom's unless the density has a maximum there.", "The values leave out spin–orbit coupling.", "The remaining notes are on the crystal's structure and ground state.", "The magnetic orders were compared without spin–orbit coupling, which is strong on Ir, and can change which is lowest.", "r²SCAN can give a metal moments that are too large, or that the real one lacks, and can choose the wrong order."], "structure": {"cell": {"a": 3.579, "c": 7.241}, "sites": [["Ni", "2a", 0, 0, 0], ["Ni", "4d", 0, 0.5, 0.25], ["Ir", "2b", 0, 0, 0.5]], "relaxed_in": "r²SCAN", "starting_structure": "a calculated one from the Alexandria database"}, "values": {"mean_charges_e": {"Ni": 0.18, "Ir": -0.53}, "mean_basin_volumes_Å3": {"Ni": 10.1, "Ir": 16.2}}, "ground_state": {"method": "r²SCAN", "program": "our DFT code", "energy_above_hull_meV_per_atom": 24, "magnetic_order": "ferromagnetic"}, "notes_on_the_results": {"notes": ["The remaining notes are on the crystal's structure and ground state.", "Another structure of this formula, one from Alexandria in space group Pnma, lies 9 meV per atom below the crystal."]}, "run_times": {"this_property": ["Our DFT code, r²SCAN single point with Bader charges (4 atoms, 4,800 k-points, spin-polarised): 73 s on 4 vCPUs (AMD EPYC)."]}}